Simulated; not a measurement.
{"material": "amorphous SiO₂/largely crystalline HfO₂ with an oxide layer of 75% Ge and 25% B", "family": "dipole layers between amorphous silica and largely crystalline hafnia", "design": {"dopant": "Ge", "codopant": "B", "share": 25}, "added_cations_1e14_per_cm2": {"B": 1.81, "Ge": 5.44}, "method": "Learned potentials made this structure. NEP89 quenched the two films, and PET-MAD relaxed them, and then, with every mass set to 25 u, melted the middle of the stack at 5000 K, held it at 3200 K for 4.5 ps, cooled it to 1400 K in 9 ps and then to 100 K, and relaxed it. r²SCAN at 500 eV (PAW, Γ point, dipole correction) then relaxed it for up to 12 steps, towards 0.12 eV/Å. Atoms tagged 0 stayed where the potentials put them, and those tagged 2 moved as one body. The undoped stacks' and crystalline oxides' values were calculated beforehand in the DFT code, with the same PAW files. A threshold shift is the vacuum step of a blank, which is the same stack with a layer of HfO₂, less this stack's.", "check_against_measurements": "This method missed its check: for six elements, differences between mean shifts were 0.32 V off, where 0.25 was allowed and predicting no change gives 0.44. That supports a large change's direction, and not its size. The other quantities are unchecked. No measured shift was compared for B. No measured shift was compared for Ge.", "limits": "There is no silicon channel, gate metal or fixed charge, and the layer was put at the interface by hand. The potentials have no explicit long-range electrostatics. PET-MAD's energies favour large dipoles more than r²SCAN's do, so it probably exaggerates differences between layers. The slab's free faces can set its gap. The melt's height is fixed by an assumed volume for each oxide, which the added thickness mostly repeats.", "note": "This is one small glass. Its step scatters from glass to glass by 0.6 to 1.2 V, depending on the layer, so only the mean of many is a prediction. A state's shares are as the DFT code divides it among the atoms, and another division would give other shares.", "zero_of_the_shifts": "The blank only adds HfO₂ to HfO₂, which should shift nothing, yet its vacuum step lies 0.26 ± 0.05 V from that of the stack with no layer, for an unknown cause. So the zero of these shifts is unsure by about that much, and those from the blank were mostly more negative than the measured ones. This layer's mean shift is negative from the blank and positive from the stack with no layer, so the calculation doesn't show which way it moves a threshold.", "threshold_shift_of_all_cells_V": {"mean": -0.161, "standard_error": 0.087, "cells": 124, "mean_from_the_stack_with_no_layer": 0.099}, "r2SCAN": {"vacuum_step_hafnia_less_silica_eV": -2.085, "slab_gap_eV": 3.836, "highest_filled_state_shares": {"Si": 0.01, "O": 0.93, "Hf": 0.03, "Ge": 0.0, "B": 0.03}, "lowest_empty_state_shares": {"Si": 0.0, "O": 0.39, "Hf": 0.6, "Ge": 0.01, "B": 0.0}, "threshold_shift_V": 0.301, "largest_force_left_eV_per_angstrom": 0.114, "dopants": {"B": {"effective_coordination_number": 2.93, "oxygen_bond_angstrom": 1.368, "share_of_its_oxygens_on_Si": 0.33, "share_of_its_oxygens_on_Hf": 0.5}, "Ge": {"effective_coordination_number": 3.96, "oxygen_bond_angstrom": 1.745, "share_of_its_oxygens_on_Si": 0.4, "share_of_its_oxygens_on_Hf": 0.45}}, "Si_O_Si_bridges": 43, "oxygens_on_one_Si": 10, "O_O_bonds": 0}, "structure_from_the_learned_potentials": {"cell_angstrom": [10.5, 10.5, 29.0], "elements": "Si Si Si O O Si O Si O O O O O Si O Si O Si O O O Si O O Si O O O O O Si Si Si O Si Si O Si O O O O Si O Si O O O O O Si Si O O O Si Si O O O Si O O Si O O O O O O O O O O Hf O Hf Hf Hf O O Hf O O O O O O Hf Hf O Hf Hf O O Hf Hf O O Hf Hf Hf O O O Hf O Hf O Hf Hf O O O O O Hf O O Hf O O O O O O O O O O Hf O O O O O Hf O O Hf O O O Hf O O Ge O O Ge O O Ge Ge O O O B B O O O O Ge O O Ge", "tags": "01111111100001010101110111110010001100111110011111000000000100001001011121112222112112211221212212122121211122121112112211112121121122212122222111111111111111111111111", "positions_angstrom": [[6.223, 4.49, 6.577], [6.86, 4.606, 9.545], [9.54, 5.603, 10.78], [2.932, 2.964, 11.421], [8.416, 8.842, 12.615], [3.273, 7.197, 11.294], [0.317, 5.181, 9.782], [9.903, 8.459, 12.164], [10.427, 9.636, 11.19], [4.187, 0.811, 5.926], [7.568, 8.087, 6.028], [6.368, 3.982, 8.104], [7.666, 4.291, 5.829], [4.187, 6.154, 13.925], [9.73, 7.758, 7.509], [3.219, 1.35, 11.452], [4.166, 2.169, 8.12], [8.383, 2.424, 10.583], [9.373, 4.705, 7.763], [8.714, 2.005, 12.097], [9.89, 3.178, 14.434], [10.444, 8.421, 15.095], [4.89, 8.663, 6.381], [9.895, 7.09, 11.3], [6.936, 8.879, 11.996], [5.629, 5.602, 9.826], [6.663, 7.525, 11.16], [6.312, 0.448, 14.586], [3.679, 10.112, 8.22], [10.27, 10.38, 7.236], [7.354, 10.443, 9.396], [9.988, 9.17, 8.25], [6.169, 7.696, 6.837], [6.127, 0.39, 8.401], [5.787, 7.205, 9.841], [2.836, 4.379, 12.205], [9.416, 6.224, 5.479], [9.2, 7.764, 5.974], [9.677, 3.111, 9.955], [2.742, 5.652, 11.188], [4.025, 7.254, 12.738], [9.22, 4.783, 12.163], [1.352, 9.519, 10.426], [8.571, 9.499, 8.927], [10.389, 3.931, 8.776], [4.265, 7.685, 10.099], [8.174, 1.283, 9.537], [8.182, 5.547, 9.843], [2.112, 8.302, 11.177], [6.765, 10.012, 10.845], [9.216, 4.729, 6.133], [3.746, 9.859, 6.599], [6.428, 7.874, 8.46], [5.076, 3.48, 5.971], [2.205, 9.547, 6.059], [0.645, 10.102, 5.903], [0.906, 2.618, 6.234], [0.977, 9.071, 8.87], [0.717, 1.18, 5.431], [3.485, 0.933, 12.99], [3.995, 2.358, 6.5], [5.842, 6.102, 6.538], [2.51, 2.918, 6.108], [4.596, 0.791, 8.882], [4.484, 1.036, 10.469], [0.59, 2.769, 7.854], [10.373, 3.712, 5.557], [2.058, 0.457, 10.711], [10.183, 8.895, 5.208], [3.14, 4.397, 16.878], [6.017, 9.0, 13.312], [4.095, 4.691, 13.216], [9.668, 4.74, 21.97], [8.146, 0.632, 20.18], [7.381, 4.435, 18.323], [4.4, 0.934, 20.135], [0.919, 0.605, 22.263], [6.168, 8.514, 23.36], [2.664, 3.267, 23.362], [6.168, 9.988, 21.97], [3.091, 3.585, 19.278], [9.662, 2.468, 19.597], [6.168, 2.015, 21.777], [0.827, 2.778, 18.582], [8.387, 8.247, 19.438], [4.416, 1.97, 23.735], [0.918, 1.976, 23.735], [2.954, 9.358, 18.841], [4.443, 3.094, 17.472], [9.668, 3.269, 23.362], [2.669, 9.99, 21.976], [9.685, 6.565, 19.635], [6.165, 3.266, 23.362], [4.63, 2.391, 15.398], [0.918, 7.224, 23.736], [9.671, 8.518, 23.364], [4.308, 10.122, 17.564], [2.668, 2.018, 21.776], [9.6, 7.013, 15.217], [4.418, 0.604, 22.262], [4.416, 5.852, 22.255], [6.308, 1.483, 19.48], [6.171, 7.264, 21.773], [4.414, 6.777, 19.997], [7.914, 1.971, 23.733], [9.68, 9.753, 19.542], [2.384, 6.652, 17.893], [2.508, 1.707, 19.568], [7.919, 7.221, 23.729], [0.917, 5.857, 22.259], [6.251, 7.56, 19.563], [0.914, 4.418, 23.788], [6.438, 6.604, 17.672], [1.899, 2.087, 15.034], [9.58, 9.69, 15.568], [4.416, 4.412, 23.783], [6.79, 2.16, 15.507], [1.128, 5.822, 20.096], [9.674, 2.02, 21.778], [2.669, 8.516, 23.362], [3.638, 10.294, 15.621], [9.373, 4.408, 19.32], [2.892, 6.376, 14.904], [5.745, 1.171, 17.586], [7.916, 4.413, 23.784], [7.642, 5.928, 20.015], [9.67, 9.99, 21.975], [3.208, 1.394, 17.753], [6.218, 3.732, 16.763], [6.167, 4.737, 21.97], [2.532, 7.646, 19.669], [0.531, 8.301, 19.727], [4.419, 7.219, 23.728], [2.667, 7.267, 21.775], [9.679, 7.27, 21.776], [9.688, 0.066, 17.786], [7.917, 5.852, 22.257], [0.685, 0.758, 20.153], [2.665, 4.74, 21.973], [7.918, 0.602, 22.262], [4.42, 9.66, 23.787], [7.916, 9.662, 23.788], [0.92, 9.666, 23.792], [1.712, 4.633, 18.199], [6.545, 8.859, 15.68], [0.302, 8.467, 13.516], [5.836, 7.343, 16.192], [1.537, 4.359, 13.193], [1.308, 8.387, 15.996], [2.655, 7.35, 16.305], [7.982, 2.49, 18.573], [5.528, 6.295, 14.836], [8.74, 3.411, 13.156], [3.461, 1.266, 14.732], [0.765, 4.658, 16.079], [5.736, 3.402, 19.195], [4.243, 8.051, 16.704], [9.222, 0.187, 16.473], [6.29, 9.624, 14.513], [8.392, 4.764, 16.59], [5.784, 9.292, 18.813], [10.341, 6.344, 17.793], [7.258, 3.363, 14.017], [9.78, 5.668, 16.291], [7.049, 3.369, 10.565], [8.451, 1.218, 16.111], [1.058, 3.547, 14.659]]}, "structure_after_r2SCAN": {"cell_angstrom": [10.5, 10.5, 29.0], "elements": "Si Si Si O O Si O Si O O O O O Si O Si O Si O O O Si O O Si O O O O O Si Si Si O Si Si O Si O O O O Si O Si O O O O O Si Si O O O Si Si O O O Si O O Si O O O O O O O O O O Hf O Hf Hf Hf O O Hf O O O O O O Hf Hf O Hf Hf O O Hf Hf O O Hf Hf Hf O O O Hf O Hf O Hf Hf O O O O O Hf O O Hf O O O O O O O O O O Hf O O O O O Hf O O Hf O O O Hf O O Ge O O Ge O O Ge Ge O O O B B O O O O Ge O O Ge", "tags": "01111111100001010101110111110010001100111110011111000000000100001001011121112222112112211221212212122121211122121112112211112121121122212122222111111111111111111111111", "positions_angstrom": [[6.223, 4.49, 6.577], [6.845, 4.626, 9.534], [9.52, 5.655, 10.724], [2.909, 3.073, 11.257], [8.386, 8.85, 12.567], [3.227, 7.292, 11.185], [0.307, 5.198, 9.76], [9.869, 8.517, 12.066], [10.389, 9.725, 11.131], [4.187, 0.811, 5.926], [7.568, 8.087, 6.028], [6.368, 3.982, 8.104], [7.666, 4.291, 5.829], [4.142, 6.24, 13.772], [9.73, 7.758, 7.509], [3.148, 1.457, 11.336], [4.166, 2.169, 8.12], [8.385, 2.422, 10.516], [9.373, 4.705, 7.763], [8.684, 2.002, 12.035], [9.8, 3.21, 14.308], [10.347, 8.542, 14.951], [4.89, 8.663, 6.381], [9.885, 7.162, 11.187], [6.914, 8.951, 11.939], [5.61, 5.609, 9.847], [6.589, 7.609, 11.116], [6.138, 0.596, 14.437], [3.679, 10.112, 8.22], [10.27, 10.38, 7.236], [7.382, 10.488, 9.355], [9.988, 9.17, 8.25], [6.169, 7.696, 6.837], [6.127, 0.39, 8.401], [5.744, 7.218, 9.804], [2.779, 4.468, 12.07], [9.416, 6.224, 5.479], [9.2, 7.764, 5.974], [9.712, 3.119, 9.975], [2.649, 5.766, 11.093], [4.032, 7.339, 12.594], [9.187, 4.866, 12.122], [1.324, 9.623, 10.383], [8.571, 9.499, 8.927], [10.389, 3.931, 8.776], [4.211, 7.702, 9.962], [8.195, 1.345, 9.396], [8.156, 5.583, 9.802], [2.127, 8.459, 11.162], [6.823, 10.127, 10.831], [9.216, 4.729, 6.133], [3.746, 9.859, 6.599], [6.428, 7.874, 8.46], [5.076, 3.48, 5.971], [2.205, 9.547, 6.059], [0.645, 10.102, 5.903], [0.906, 2.618, 6.234], [0.977, 9.071, 8.87], [0.717, 1.18, 5.431], [3.337, 1.043, 12.877], [3.995, 2.358, 6.5], [5.842, 6.102, 6.538], [2.51, 2.918, 6.108], [4.596, 0.791, 8.882], [4.457, 1.044, 10.46], [0.59, 2.769, 7.854], [10.373, 3.712, 5.557], [1.977, 0.596, 10.584], [10.183, 8.895, 5.208], [2.955, 4.508, 16.649], [5.963, 9.099, 13.22], [4.04, 4.776, 13.077], [9.52, 4.906, 21.743], [8.006, 0.786, 19.96], [7.23, 4.574, 18.108], [4.256, 1.084, 19.913], [0.771, 0.77, 22.036], [6.02, 8.679, 23.133], [2.516, 3.432, 23.135], [6.02, 10.153, 21.744], [2.943, 3.71, 19.055], [9.51, 2.566, 19.33], [6.019, 2.18, 21.55], [0.691, 2.893, 18.343], [8.237, 8.386, 19.237], [4.268, 2.136, 23.508], [0.77, 2.141, 23.508], [2.816, 9.486, 18.638], [4.28, 3.24, 17.26], [9.519, 3.434, 23.135], [2.521, 10.156, 21.75], [9.543, 6.688, 19.41], [6.016, 3.431, 23.135], [4.479, 2.516, 15.228], [0.77, 7.389, 23.509], [9.523, 8.683, 23.137], [4.19, 10.246, 17.38], [2.52, 2.183, 21.55], [9.422, 7.182, 15.067], [4.269, 0.769, 22.035], [4.267, 6.017, 22.028], [6.166, 1.641, 19.266], [6.023, 7.429, 21.546], [4.275, 6.906, 19.792], [7.765, 2.136, 23.506], [9.531, 9.876, 19.334], [2.262, 6.748, 17.697], [2.359, 1.84, 19.339], [7.77, 7.386, 23.502], [0.769, 6.022, 22.032], [6.115, 7.698, 19.356], [0.766, 4.583, 23.562], [6.332, 6.734, 17.491], [1.766, 2.17, 14.945], [9.513, 9.839, 15.397], [4.268, 4.577, 23.556], [6.646, 2.297, 15.345], [0.98, 5.962, 19.878], [9.526, 2.185, 21.552], [2.52, 8.681, 23.135], [3.51, 10.381, 15.458], [9.242, 4.513, 19.116], [2.822, 6.476, 14.716], [5.607, 1.315, 17.382], [7.768, 4.578, 23.558], [7.508, 6.058, 19.802], [9.522, 10.155, 21.748], [3.085, 1.512, 17.546], [6.051, 3.897, 16.56], [6.019, 4.903, 21.743], [2.389, 7.776, 19.444], [0.388, 8.436, 19.497], [4.271, 7.384, 23.502], [2.518, 7.432, 21.548], [9.53, 7.435, 21.549], [9.548, 0.25, 17.603], [7.768, 6.018, 22.031], [0.534, 0.896, 19.936], [2.516, 4.905, 21.747], [7.769, 0.767, 22.035], [4.272, 9.826, 23.56], [7.768, 9.827, 23.561], [0.772, 9.831, 23.565], [1.547, 4.753, 17.985], [6.406, 9.038, 15.589], [0.287, 8.53, 13.4], [5.734, 7.486, 16.018], [1.476, 4.4, 13.047], [1.189, 8.463, 15.872], [2.557, 7.443, 16.11], [7.818, 2.628, 18.332], [5.476, 6.404, 14.686], [8.662, 3.456, 13.029], [3.318, 1.365, 14.601], [0.629, 4.813, 15.868], [5.594, 3.557, 18.991], [4.133, 8.146, 16.54], [9.108, 0.335, 16.271], [6.17, 9.774, 14.395], [8.263, 4.863, 16.378], [5.661, 9.432, 18.635], [10.182, 6.47, 17.58], [7.154, 3.46, 13.843], [9.632, 5.793, 16.07], [7.063, 3.383, 10.541], [8.316, 1.344, 15.897], [0.954, 3.628, 14.514]]}, "run_times": ["melt and quench of 2 cells with the learned potential PET-MAD, 64 runs (167 atoms): 2,628 to 5,734 s each on 4 vCPUs (AMD EPYC, Intel Xeon).", "r²SCAN relaxation, 127 runs (167 atoms): 89 to 947 s each on 16 vCPUs (AMD EPYC, Intel Xeon).", "HSE06 single point, 4 runs (167 atoms): 550 to 1,149 s each on 16 vCPUs (AMD EPYC, Intel Xeon)."]}